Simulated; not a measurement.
{"formula": "Cu2TiTe3", "space_group": "C2/m", "property": "pair of antisites", "of": {"defect": "Cu and Ti on each other's sites", "charge": 0}, "method": {"name": "r²SCAN supercell, relaxed in a fixed cell", "program": "dft", "known_error": "It wasn't checked against measurement; in our tests larger cells changed it by up to 0.52 eV, and may change it by more where the two atoms aren't neighbours or leave their sites."}, "notes": ["Two nearby atoms of unlike elements, from among Cu, Te and Ti, were exchanged in a supercell of 48 atoms that repeats every 10.8 Å, and all atoms were relaxed in the fixed cell.", "An element's sites are numbered in the order in which the structure lists them.", "The values leave out spin–orbit coupling.", "The remaining notes are on the crystal's structure and ground state.", "r²SCAN puts Cu's and Ag's filled d levels too high, so such a compound's gap is typically 0.6 to 1.1 eV too narrow, and can close."], "structure": {"cell": {"a": 19.987, "b": 4.003, "c": 7.179, "beta": 97.69}, "sites": [["Cu", "4i", 0.0456, 0, 0.1521], ["Cu", "4i", 0.2852, 0, 0.575], ["Ti", "4i", 0.3537, 0, 0.9393], ["Te", "4i", 0.0859, 0, 0.8317], ["Te", "4i", 0.2481, 0, 0.2117], ["Te", "4i", 0.4158, 0, 0.6369]], "relaxed_in": "r²SCAN", "starting_structure": "a measured one from the Crystallography Open Database"}, "values": {"energy_to_exchange_two_nearby_atoms_eV": 1.48}, "ground_state": {"method": "r²SCAN", "program": "dft", "energy_above_hull_meV_per_atom": 0, "magnetic_order": "none"}, "notes_on_the_results": {"notes": ["The cheapest pair that stays exchanged is Cu1–Ti (2.97 Å), whose exchange takes 1.48 eV.", "The mean distance to the atoms that were nearest to each site goes from 2.59 to 2.68 Å with Ti on Cu1's site (1 Cu and 4 Te, which end at 2.60 to 2.86 Å) and from 2.81 to 3.00 Å with Cu on Ti's site (1 Cu and 5 Te, which end at 2.54 to 3.70 Å). Those atoms are each site's nearest before the swap, and needn't be so afterwards. The only distance that shortens by 0.4 Å or more, to under 3.6 Å, is Cu–Cu, from 2.97 to 2.55 Å. One Cu atom moves by 0.8 Å.", "It has a moment of 0.97 μB.", "A learned potential (PET-OMat) gave DFT its first guesses, and found no other low minimum by pushing the atoms around this pair, leaving aside any in which it goes back. Also relaxed: Cu2–Ti (2.79 Å), 0.13 eV higher; Cu2–Te2 (4.78 Å), 3.20 eV higher; Cu2–Te2 (4.73 Å), 3.38 eV higher; Cu1–Te3 (4.67 Å), 3.61 eV higher; Cu2–Te3 (4.56 Å), 3.67 eV higher; Cu1–Te3 (5.03 Å), 3.70 eV higher. Part of that comparison is only on the relaxation's coarser k-points. Cu2–Te3 (2.59 Å), Cu2–Te1 (4.60 Å), Cu2–Te2 (2.61 Å), Cu1–Te1 (2.54 Å), Cu2–Te2 (2.66 Å), Cu1–Te3 (2.57 Å), Te3–Ti (2.64 Å), Te1–Ti (2.76 Å), Te2–Ti (3.06 Å) and Te2–Ti (2.95 Å) don't count, since on relaxing one of the two atoms goes back to its own site. But the exchange of Cu2–Te3 (2.59 Å) then leaves another defect, with an atom of Cu 2.3 Å from the nearest Cu site. That takes only about 0.4 eV, on the relaxation's k-points and with no further check, so the crystal may disorder more easily than its swap suggests. Further pairs were relaxed only with that potential, which puts Cu1–Te1 (2.65 Å), Cu2–Te1 (5.09 Å), Cu1–Te2 (4.01 Å) and 7 more higher, though it can misrank them, but can't rule out Cu2–Te3 (4.77 Å).", "The remaining notes are on the crystal's structure and ground state.", "Spin–orbit coupling takes the ground state's density of states at the Fermi level from 0.03 to 0.06 per eV per atom."]}, "run_times": {"this_property": ["The learned potential PET-OMat, relaxations of a supercell with an antisite pair, 2 runs (48 atoms): 52 s (15 defect positions) and 65 s (13 defect positions) on 16 vCPUs (AMD EPYC).", "r²SCAN relaxation in a fixed cell, 22 runs (48 atoms, 18 k-points): from 63 s (5 steps) to 8.3 min (spin-polarised, 14 steps) on 16 vCPUs (AMD EPYC), summing to 72 min.", "r²SCAN single point, 33 runs: from 44 s (12 atoms, 600 k-points) to 8.6 min (48 atoms, 150 k-points, spin-polarised) on 16 vCPUs (AMD EPYC), summing to 72 min.", "r²SCAN single point (12 atoms, 72 k-points): 20 s on 4 vCPUs (AMD EPYC).", "Together these used 39 vCPU-hours.", "Its runs, timed or not, include those on the perfect crystal."]}}